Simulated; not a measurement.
{"formula": "Zr4GaC3", "space_group": "P6_3/mmc", "property": "Bader charges", "method": {"name": "r²SCAN, with Bader's analysis of the density", "program": "our DFT code", "known_error": "In our tests on over 100 crystals, our DFT code's and VASP's mean charges of an element differed by 0.01 e in the median, and by about 0.3 e at most, in perchlorates, where our DFT code's match a calculation with all the electrons."}, "notes": ["Sites are numbered by element in the order of the structure's list, and are given only where an element's atoms differ by 0.05 e or more.", "A Bader charge is not an oxidation state: in a salt it's usually smaller, and in an alloy it also counts how the atoms share the space.", "Our own script averages the atoms' charges, and gives any maximum of the density on a bond between two like atoms of a non-metal or metalloid to those atoms.", "Electrons between the atoms, as in an electride, count as an atom's unless the density has a maximum there."], "structure": {"cell": {"a": 3.348, "c": 24.834}, "sites": [["Zr", "4e", 0, 0, 0.159], ["Zr", "4f", "1/3", "2/3", 0.0529], ["Ga", "2c", "1/3", "2/3", 0.25], ["C", "2a", 0, 0, 0], ["C", "4f", "1/3", "2/3", 0.612]], "relaxed_in": "r²SCAN", "starting_structure": "a calculated one, made by putting other elements into a structure from the Materials Project or the Crystallography Open Database and relaxing it with the learned potential PET-OMat"}, "values": {"mean_charges_e": {"Zr": 1.84, "Ga": -1.1, "C": -2.09}, "charges_of_unlike_sites_e": {"Zr1": 1.73, "Zr2": 1.95}, "mean_basin_volumes_Å3": {"Zr": 12.7, "Ga": 25.4, "C": 14.8}}, "ground_state": {"method": "r²SCAN", "program": "our DFT code", "energy_above_hull_meV_per_atom": 0, "magnetic_order": "none"}, "run_times": {"this_property": ["Our DFT code, r²SCAN single point with Bader charges (16 atoms, 450 k-points): 30 s on 4 vCPUs (AMD EPYC)."]}}